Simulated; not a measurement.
{"subject": "Diffusion of one Sn adatom at an A step (with a square microfacet) of Pt(111)", "series": ["Adatoms at an A step (with a square microfacet) of Pt(111), in which the adatom changes", "Sn adatoms at an A step (with a square microfacet) of metals' close-packed faces, in which the substrate's metal changes"], "substrate": "The cell has Pt₈₀ and one adatom, in 11.08 × 11.42 Å at 90°, and is 24.5 Å high. It was cut from the fcc crystal (a = 3.918 Å in PBEsol), with close-packed rows along x, and its lowest 40 atoms are held. The slab is the vicinal (3 2 2) face, whose straight steps have no kinks and lie only four or five rows apart. The clean slab was relaxed in each semilocal method, also from one random shake, which found nothing lower by over 0.02 eV. No other reconstruction was tried, whatever the real face does.", "method": {"PBEsol": "Plane-wave PAW in the DFT code, with a cutoff of 420 eV (the middle of a smooth one), 3 × 3 k-points centred on Γ, Gaussian smearing of 0.15 eV extrapolated to zero, and a dipole correction. Sites and saddles were run without spin, unless a test of each found a lower magnetic state. Each site and saddle is converged to 0.03 eV/Å on DFT's own forces, and each saddle's DFT curvature along its path is negative or nearly zero, unless a doubt says otherwise. Forces had an SCF tolerance of 1e-6 eV an atom, which is looser than the default. Each energy had the default, and the program's search for lower electronic states. In a magnetic slab that search keeps the order of the slab's moments.", "r²SCAN+rVV10": "Converged in the same way at its own lattice constant (+0.2%), with a cutoff of 570 eV. Its points began at PBEsol's, and it had no search of its own for other sites or paths.", "RPBE": "Converged in the same way at its own lattice constant (+1.9%), with a cutoff of 420 eV. Its points began at PBEsol's, and it had no search of its own for other sites or paths.", "search": "The learned potential PET-MAD-S v1.6.0, corrected to this case's 31 PBEsol points, proposed the structures. From 19 unlike places it found 8 sites and traced 7 paths between sites, and 5 exchanges with one surface atom, of which DFT followed the lowest if it came within about 0.6 eV of the hops. Every energy here is DFT's, but which sites a saddle joins, and the stability of each point in other directions, rest on that corrected potential.", "left_out": "The energies have no zero-point or thermal part, and no spin–orbit coupling. The cell is neutral, and the surface has no defects but those named."}, "known_errors": ["Against 5 measured barriers along steps, r²SCAN+rVV10's median error is 35% (0.27 eV), and against 10 measured Ehrlich–Schwoebel barriers it is 0.15 eV (120% of their mean size), with 0.68 eV the worst. PBEsol's are 39% and 136%, and RPBE's 30% and 98%. Always guessing the median measured value would err by 18% and 0.05 eV (44%), so both miss our marks. It was noticed afterwards that one measured descent probably counts from a trap at the step's brink. Counted so, r²SCAN+rVV10's median error falls to 0.10 eV (85%), which still misses. Real steps have kinks, at which descent can be easier. On flat faces, mostly of metals, r²SCAN+rVV10's barriers have a median error of 26% against 87 measurements, which misses our mark of 20%.", "Against 26 measured adsorption energies of metal atoms, nearly all on metals, r²SCAN+rVV10's median error is 26% (0.53 eV; always guessing the measured median gives 15%), and it binds too strongly in 21. That misses our mark of 10%.", "A harder search from other starts, begun on another potential, was made for 7 random cases of this sort (1 slower one had not ended, and may do worse). It changed none of 27 barriers by over 0.03 eV, and 1 more had a value in only one of the searches. Rearranged structures are only met by chance, and it met one over 0.1 eV below the usual search's lowest in none of those cases.", "In 4 random cases at steps, one more layer with a finer k-mesh and more vacuum changed barriers by a mean of 0.02 eV (4% of their mean size) and at most 0.05 eV, and adsorption energies by a mean of 0.01 eV (1% or less of their mean size) and at most 0.01 eV. It changed one case's Ehrlich–Schwoebel barriers by more, from +0.09 to -0.06 eV by a hop, and from -0.07 to -0.16 by exchange. Wider terraces weren't tried. "], "meanings": "An adsorption energy is from the clean slab and the free atom, and is negative where the atom binds. The terrace's hop runs along the step, between the first and second rows behind the edge's own. A barrier for descending counts from the lowest site at the brink, or from the terrace's if the brink has none. An Ehrlich–Schwoebel barrier is the descent's saddle less that of the terrace's hop. In an exchange the adatom takes the place of an atom of the edge, and pushes it out to the step's foot. Exchange on the terrace and along the foot isn't covered, though on some (100) faces it is the terrace's easier move.", "doubts": ["Some of these results are doubtful; see the notes after them."], "energies_eV": {"barrier for hopping on the terrace": {"PBEsol": 0.182, "r²SCAN+rVV10": 0.201, "RPBE": 0.171}, "barrier for hopping along the step's foot": {"PBEsol": 0.487, "r²SCAN+rVV10": 0.471, "RPBE": 0.414}, "barrier for descending by a hop": {"PBEsol": 0.37, "r²SCAN+rVV10": 0.366, "RPBE": 0.308}, "Ehrlich–Schwoebel barrier, by a hop": {"PBEsol": 0.199, "r²SCAN+rVV10": 0.233, "RPBE": 0.159}, "barrier for descending by exchange": {"PBEsol": 0.634, "r²SCAN+rVV10": 0.582, "RPBE": 0.528}, "Ehrlich–Schwoebel barrier, by exchange": {"PBEsol": 0.463, "r²SCAN+rVV10": 0.449, "RPBE": 0.379}, "energy at the step's foot, from the terrace": {"PBEsol": -0.773, "r²SCAN+rVV10": -0.755, "RPBE": -0.568}, "adsorption energy at the step's foot": {"PBEsol": -6.11, "r²SCAN+rVV10": -6.072, "RPBE": -4.997}}, "agreement_between_methods": ["The barrier for hopping along the step's foot spans 0.073 eV among these 3 methods, or 16% of their mean size.", "The adsorption energy at the step's foot spans 1.113 eV among these 3 methods, or 19% of their mean size.", "Of descent by a hop and descent by exchange, descent by a hop is lower in PBEsol, r²SCAN+rVV10 and RPBE.", "They agree on the sign of each energy that more than one of them gives."], "rates_per_second": {"about": "At 25, 100, 250 and 400 °C, for crossing one copy of that saddle from the site that its barrier counts from, by transition-state theory with no tunnelling or recrossing. Every method takes PBEsol's prefactors, which treat the adatom alone, on a held slab, as a quantum harmonic oscillator. The prefactors haven't been checked against measurements, and an error of 0.1 eV in a barrier changes a rate 49-fold at 25 °C and 5.6-fold at 400 °C.", "hopping on the terrace": {"prefactor": "1.7e12, 1.7e12, 1.7e12, 1.7e12 (from vibrations of 2.2, 2.3 and 5.1 THz at the site, and 3.0 and 5.1 THz across the saddle)", "note": "The barrier is under 3 kT from 400 °C in RPBE. The motion is then no longer by separate hops, and the rate is only a scale.", "PBEsol": "1.4e9, 6.0e9, 3.0e10, 7.4e10", "r²SCAN+rVV10": "6.9e8, 3.3e9, 2.0e10, 5.4e10", "RPBE": "2.2e9, 8.4e9, 3.9e10, 9.0e10", "fastest_over_slowest": "3.2, 2.5, 1.9, 1.7"}, "hopping along the step's foot": {"prefactor": "2.9e12, 2.9e12, 2.9e12, 2.9e12 (from vibrations of 2.7, 3.2 and 4.0 THz at the site, and 2.6 and 4.5 THz across the saddle)", "PBEsol": "1.7e4, 7.7e5, 5.9e7, 6.5e8", "r²SCAN+rVV10": "3.2e4, 1.3e6, 8.4e7, 8.6e8", "RPBE": "2.9e5, 7.4e6, 3.0e8, 2.3e9", "fastest_over_slowest": "17, 9.7, 5, 3.5"}, "descending by a hop": {"prefactor": "1.7e12, 1.7e12, 1.7e12, 1.7e12 (from vibrations of 2.2, 2.4 and 4.9 THz at the site, and 3.0 and 5.1 THz across the saddle)", "PBEsol": "9.5e5, 1.7e7, 4.6e8, 2.9e9", "r²SCAN+rVV10": "1.1e6, 1.9e7, 5.1e8, 3.1e9", "RPBE": "1.1e7, 1.2e8, 1.8e9, 8.4e9", "fastest_over_slowest": "11, 6.9, 4, 2.9"}, "descending by exchange": {"prefactor": "1.7e12, 1.7e12, 1.7e12, 1.7e12 (assumed to be that for hopping on the terrace, so these rates may be tenfold off or more)", "PBEsol": "3.3e1, 4.7e3, 1.3e6, 3.1e7", "r²SCAN+rVV10": "2.5e2, 2.4e4, 4.2e6, 7.5e7", "RPBE": "2.0e3, 1.3e5, 1.4e7, 1.9e8", "fastest_over_slowest": "62, 27, 10, 6.2"}}, "sites_and_saddles_in_PBEsol": {"terrace site": {"nearest_neighbours_A": "3 Pt at 2.64", "distance_beyond_the_edge's_row_A": -3.84, "height_over_the_edge's_row_A": 2.31, "most_displaced_atom_of_the_slab": "Pt, by 0.11 Å", "adatom's_Bader_charge_e": 0.8, "adatom's_Hirshfeld_moment_muB": 0.0, "change_in_the_work_function_eV": -0.47, "atoms_around_the_adatom_A": "Sn 0.00 0.00 0.00; Pt 0.00 -1.99 -1.73; Pt -1.42 0.35 -2.20; Pt 1.42 0.35 -2.20; Pt 0.00 2.64 -2.70; Pt -2.79 -1.97 -1.81; Pt 2.79 -1.97 -1.81"}, "saddle on the terrace": {"energy_over_the_terrace_site_eV": 0.182, "nearest_neighbours_A": "2 Pt at 2.58", "distance_beyond_the_edge's_row_A": -3.42, "height_over_the_edge's_row_A": 2.3, "most_displaced_atom_of_the_slab": "Pt, by 0.12 Å", "adatom's_Bader_charge_e": 0.79, "adatom's_Hirshfeld_moment_muB": 0.0, "change_in_the_work_function_eV": -0.49, "adatom's_rough_share_of_the_motion_along_the_path": 0.9, "atoms_around_the_adatom_A": "Sn 0.00 0.00 0.00; Pt 0.72 -1.62 -1.87; Pt -0.73 0.80 -2.34; Pt -2.07 -1.53 -1.80; Pt 2.06 0.74 -2.25; Pt 0.69 3.06 -2.79; Pt -0.71 -3.87 -1.58"}, "site at the brink": {"energy_over_the_terrace_site_eV": 0.011, "nearest_neighbours_A": "2 Pt at 2.63, 1 Pt at 2.65", "distance_beyond_the_edge's_row_A": -0.54, "height_over_the_edge's_row_A": 2.17, "most_displaced_atom_of_the_slab": "Pt, by 0.11 Å", "adatom's_Bader_charge_e": 0.74, "adatom's_Hirshfeld_moment_muB": 0.0, "change_in_the_work_function_eV": -0.46, "atoms_around_the_adatom_A": "Sn 0.00 0.00 0.00; Pt 1.43 -1.04 -1.95; Pt -1.43 -1.04 -1.95; Pt 0.00 1.35 -2.28; Pt 2.78 1.30 -2.34; Pt -2.78 1.30 -2.34"}, "saddle of the descent by a hop": {"energy_over_the_terrace_site_eV": 0.381, "nearest_neighbours_A": "2 Pt at 2.55", "distance_beyond_the_edge's_row_A": 1.19, "height_over_the_edge's_row_A": 1.86, "most_displaced_atom_of_the_slab": "Pt, by 0.11 Å", "adatom's_Bader_charge_e": 0.75, "adatom's_Hirshfeld_moment_muB": 0.0, "change_in_the_work_function_eV": -0.57, "adatom's_rough_share_of_the_motion_along_the_path": 0.99, "atoms_around_the_adatom_A": "Sn 0.00 0.00 0.00; Pt -1.43 0.73 -1.98; Pt 1.43 0.73 -1.98; Pt 0.00 3.06 -2.38; Pt -1.39 -1.49 -3.60; Pt 1.39 -1.49 -3.60"}, "saddle of the descent by exchange": {"energy_over_the_terrace_site_eV": 0.645, "nearest_neighbours_A": "1 Pt at 2.52, 1 Pt at 2.57, 1 Pt at 2.75, 1 Pt at 2.97", "distance_beyond_the_edge's_row_A": -0.48, "height_over_the_edge's_row_A": 1.6, "most_displaced_atom_of_the_slab": "Pt, by 1.28 Å, with its neighbours 1 Sn at 2.52, 2 Pt at 2.53, 1 Pt at 2.72 Å", "adatom's_Bader_charge_e": 0.76, "adatom's_Hirshfeld_moment_muB": 0.0, "change_in_the_work_function_eV": -0.36, "adatom's_rough_share_of_the_motion_along_the_path": 0.33, "atoms_around_the_adatom_A": "Sn 0.00 0.00 0.00; Pt -1.26 -1.82 -1.22; Pt 0.86 1.54 -1.86; Pt 2.23 -0.81 -1.40; Pt -1.92 1.41 -1.76; Pt 0.78 -0.76 -3.62; Pt -3.57 -0.82 -1.39; Pt -1.93 -0.76 -3.64"}, "site at the step's foot": {"energy_over_the_terrace_site_eV": -0.773, "nearest_neighbours_A": "2 Pt at 2.71, 2 Pt at 2.76, 1 Pt at 2.79", "distance_beyond_the_edge's_row_A": 2.47, "height_over_the_edge's_row_A": 0.18, "most_displaced_atom_of_the_slab": "Pt, by 0.15 Å", "adatom's_Bader_charge_e": 0.82, "adatom's_Hirshfeld_moment_muB": 0.0, "change_in_the_work_function_eV": -0.25, "atoms_around_the_adatom_A": "Sn 0.00 0.00 0.00; Pt -1.45 0.08 -2.29; Pt 1.45 0.08 -2.29; Pt 1.41 2.29 -0.61; Pt -1.41 2.29 -0.61; Pt 0.00 -2.20 -1.72; Pt 0.00 2.44 -2.92; Pt 2.80 -2.24 -1.85; Pt -2.80 -2.24 -1.85"}, "saddle along the step's foot": {"energy_over_the_terrace_site_eV": -0.286, "nearest_neighbours_A": "1 Pt at 2.60, 1 Pt at 2.73, 1 Pt at 2.81, 1 Pt at 2.97", "distance_beyond_the_edge's_row_A": 2.99, "height_over_the_edge's_row_A": 0.15, "most_displaced_atom_of_the_slab": "Pt, by 0.22 Å", "adatom's_Bader_charge_e": 0.82, "adatom's_Hirshfeld_moment_muB": 0.0, "change_in_the_work_function_eV": -0.29, "adatom's_rough_share_of_the_motion_along_the_path": 0.95, "atoms_around_the_adatom_A": "Sn 0.00 0.00 0.00; Pt -0.31 0.62 -2.50; Pt 1.12 -1.70 -1.81; Pt -0.28 2.71 -0.69; Pt -1.66 -1.68 -1.80; Pt 2.52 0.59 -2.28; Pt 2.50 2.82 -0.72; Pt -3.09 0.60 -2.29"}}, "clean_surface": {"work_function_eV": {"PBEsol": 5.7, "r²SCAN+rVV10": 5.69, "RPBE": 5.43}, "largest_Hirshfeld_moment_of_an_atom_muB": {"PBEsol": 0.0, "r²SCAN+rVV10": 0.25, "RPBE": 0.0}}, "free_atom": {"moment_muB": {"PBEsol": 2.0, "r²SCAN+rVV10": 2.0, "RPBE": 2.0}, "has_fractional_occupations_in": ["PBEsol"]}, "notes_on_the_results": {"doubts": ["The clean slab is magnetic in r²SCAN+rVV10 (up to 0.25 μB on an atom), but not in PBEsol and RPBE. That magnetism may be an error of the functional, which its values then carry."]}, "run_times": ["r²SCAN+rVV10 relaxation of a bulk metal in the DFT code (1 atoms): 10 s on 8 vCPUs (AMD EPYC).", "r²SCAN+rVV10 relaxation of a clean slab (80 atoms): 2,640 s on 16 vCPUs (AMD EPYC).", "PBEsol relaxation of a bulk metal in the DFT code (1 atoms): 7 s on 8 vCPUs (AMD EPYC).", "PBEsol relaxation of a clean slab, 2 runs (80 atoms): 131 to 319 s each on 16 vCPUs (AMD EPYC).", "search for sites and paths on the learned potential PET-MAD-S v1.6.0 (81 atoms): 311 s on 8 vCPUs (AMD EPYC).", "PBEsol single points that steer the search in the DFT code, 5 runs (81 atoms): 9 to 16 s each on one H100.", "search for sites and paths on the learned potential PET-MAD-S v1.6.0, corrected to the DFT points so far, 4 runs (81 atoms): 260 to 572 s each on 8 vCPUs (AMD EPYC, Intel Xeon).", "PBEsol points that settle a minimum, and its search for lower states, in the DFT code, 5 runs (81 atoms): 30 to 49 s each on one H100.", "PBEsol points that settle a saddle, and its search for lower states, in the DFT code, 4 runs (81 atoms): 38 to 67 s each on one H100.", "PBEsol single point of a clean slab, with the search for lower states, in the DFT code (80 atoms): 296 s on 16 vCPUs (AMD EPYC).", "PBEsol states of a free atom in the DFT code (1 atoms): 70 s on 8 vCPUs (AMD EPYC).", "PBEsol single points for the adatom's vibrations in the DFT code, 6 runs (81 atoms): 19 to 25 s each on one H100.", "r²SCAN+rVV10 single point of a clean slab, with the search for lower states, in the DFT code (80 atoms): 978 s on 16 vCPUs (AMD EPYC).", "r²SCAN+rVV10 states of a free atom in the DFT code (1 atoms): 113 s on 8 vCPUs (AMD EPYC).", "r²SCAN+rVV10 points that settle a minimum, and its search for lower states, in the DFT code, 3 runs (81 atoms): 64 to 77 s each on one H100.", "r²SCAN+rVV10 points that settle a saddle, and its search for lower states, in the DFT code, 4 runs (81 atoms): 70 to 90 s each on one H100.", "RPBE relaxation of a bulk metal in the DFT code (1 atoms): 8 s on 8 vCPUs (AMD EPYC).", "RPBE relaxation of a clean slab, 2 runs (80 atoms): 104 to 449 s each on 16 vCPUs (AMD EPYC).", "RPBE single point of a clean slab, with the search for lower states, in the DFT code (80 atoms): 444 s on 16 vCPUs (AMD EPYC).", "RPBE states of a free atom in the DFT code (1 atoms): 39 s on 8 vCPUs (AMD EPYC).", "RPBE points that settle a minimum, and its search for lower states, in the DFT code, 3 runs (81 atoms): 32 to 54 s each on one H100.", "RPBE points that settle a saddle, and its search for lower states, in the DFT code, 4 runs (81 atoms): 34 to 50 s each on one H100."]}